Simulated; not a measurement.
{"formula": "SrNiF6", "space_group": "R-3m", "property": "electric field gradients and quadrupole couplings", "method": {"name": "r²SCAN+U (U = 2.4 eV on Ni)", "program": "our DFT code", "known_error": "In our tests on 74 crystals, none a known magnet or with a U, 83 quadrupole couplings lay typically 10% from the measured ones, but small ones can be far off, and in four salts with nearly degenerate d orbitals Fe's Mössbauer splittings were mostly 1.6 to 3 times too large."}, "notes": ["The gradients are for atoms at rest. Vzz is the tensor's principal value of largest size. A coupling is the size of eQVzz/h, for the isotope's tabulated quadrupole moment Q (Stone, IAEA, INDC(NDS)-0833, 2021).", "The gradient at Ni is less sure than the known error says. In our repeats of gradients over 0.3 × 10²¹ V/m² that passed our other checks, our DFT code's and VASP's sizes differed by over a quarter at 17 of 48 sites of Ni and 12 of 44 of Ir, against 4% of all others.", "The remaining notes are on the crystal's structure and ground state.", "In a compound of low-spin Fe, Co or Ni without moments, the gap in r²SCAN+U can be too wide as well as too narrow."], "structure": {"cell": {"a": 7.105, "c": 6.626}, "sites": [["Sr", "3a", 0, 0, 0], ["Ni", "3b", 0, 0, 0.5], ["F", "18h", 0.115, 0.885, 0.6614]], "relaxed_in": "r²SCAN+U (U = 2.4 eV on Ni)", "starting_structure": "a measured one from the Crystallography Open Database"}, "values": {"sites": {"Sr": {"Vzz_1e21_V_per_m2": -1.69, "asymmetry": 0.0, "isotope": "87Sr", "quadrupole_coupling_size_MHz": 12.5, "highest_NQR_line_MHz": 2.08}, "Ni": {"Vzz_1e21_V_per_m2": 0.75, "asymmetry": 0.0, "Vzz_axis": "along c", "isotope": "61Ni", "quadrupole_coupling_size_MHz": 2.93, "highest_NQR_line_MHz": 1.46}, "F": {"Vzz_1e21_V_per_m2": 22.0, "asymmetry": 0.23}}}, "ground_state": {"method": "r²SCAN+U", "program": "our DFT code", "energy_above_hull_meV_per_atom": 0, "magnetic_order": "none"}, "notes_on_the_results": {"notes": ["By Löwdin's projections, Ni's d orbitals hold 7.84 electrons, and dxy + dx²−y² − (dxz + dyz)/2 − dz² is +0.04, with z along the axis of Vzz. These counts move charge from anions to cations, so they compare only between sites with like neighbours, and to about 0.03 electron. A positive imbalance makes Vzz more positive, but uneven p orbitals, which aren't counted, often outweigh it."]}, "run_times": {"this_property": ["Our DFT code, r²SCAN+U single point with electric field gradients (8 atoms, 432 k-points): 8 s on 4 vCPUs (AMD EPYC).", "Our DFT code, r²SCAN+U single point (8 atoms, 432 k-points): 10 s on 4 vCPUs (AMD EPYC).", "Together these used 72 vCPU-seconds."]}}